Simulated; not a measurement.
{"series": "The hops that limit the travel of guests with a vacancy of O in bixbyite Y2O3, at the charge +1", "what_changes": "the guest", "about": "These values are gathered from the members' own records, and the series may have further members that aren't given here. A pair of members is compared in the methods that have both. The methods disagree on it if two put it in opposite orders, each by more than any stated margin, and it's otherwise too close to tell if one is within that margin. Signs are counted likewise. A percentage is null where the mean size is within the margin. Agreement between methods doesn't show that they're right.", "quantities": [{"quantity": "the migration volume, in Å³", "methods_and_checks": ["Plane-wave PAW DFT, from supercells' stresses, with each method on its own lattice. This kind missed its check against measurements. The main methods missed five measured migration volumes, all small, by 93% of their mean size on average. Only one was in a host with a gap, germanium, where r²SCAN has the right sign but over twice the size. No saddle's anisotropy was checked. A migration volume can depend on the supercell's size, mostly in oxides and Ge. In r²SCAN a larger supercell changed 13 of 77 migration volumes by over 10% and 0.5 Å³, with a median of 19% among those. Ten of them were among the 32 in oxides, and two among the five in Ge."], "members": [{"member": "Cl on a site of O paired with a vacancy of O", "note": "The atom that moves most is O. By the search, a change of spin on the way could lower the barrier."}, {"member": "F on a site of O paired with a vacancy of O", "note": "The atom that moves most is O.", "HSE06": 0.0}, {"member": "N on a site of O paired with a vacancy of O", "note": "The atom that moves most is O."}]}]}